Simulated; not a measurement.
{"formula": "CaYAsSe", "space_group": "R3m", "property": "lattice thermal conductivity", "of": {"temperature_K": 300}, "method": {"name": "the phonons' Boltzmann equation with three-phonon, four-phonon and isotope scattering, and wave-like tunnelling between branches, on forces from r²SCAN+rVV10", "program": "The DFT code, phono3py 4.13 and FourPhonon 1.3, with our own scripts for the force constants", "known_error": "In our test of r²SCAN near 300 K on 44 crystals that are bonded in three dimensions, it lay typically 13% above single crystals' measured values and 50% above polycrystals', and one in ten was off by a factor of 2."}, "notes": ["The crystal is taken as perfectly ordered, and any mixing of its elements on one kind of site, as in a solid solution, would usually lower the conductivity, and greatly if their masses differ widely.", "The conductivity is a mean over directions, for the perfect lattice as it is at 0 K, whether or not that survives to this temperature.", "The force constants were fitted to the forces in 150 randomly displaced supercells, with Born charges found by perturbation theory with r²SCAN.", "The strongest bonds set the cubic forces' share, which says little of a loosely held atom.", "The carriers' medians are weighted by the heat that each mode carries, and that of the free path needn't be the product of the other two. These medians follow whichever modes still carry the heat, so more scattering can raise them.", "Branches are counted from the lowest at each wavevector.", "The phonons' mesh has 3,249 wavevectors, and a listed mode's share of the heat is that of all its equivalent wavevectors together. The modes nearest Γ also stand for the longer waves that the mesh misses, so their shares, and those of the lowest frequencies, depend on the mesh.", "Tunnelling between branches is in the conductivity, and is left out of the shares of the heat and of the medians.", "The grains' walls are taken to scatter every phonon. The values by axis within one grain include tunnelling.", "Wavevectors q are in the reciprocal axes of the conventional cell."], "caution": "The crystal's structure or ground state is in some doubt; see the notes after the results.", "values": {"conductivity_W_per_m_K": 9.5, "conductivity_by_axis_W_per_m_K": {"a": 11, "b": 11, "c": 7.1}, "isotopically_pure_conductivity_W_per_m_K": 9.9, "conductivity_in_100_nm_grains_W_per_m_K": 6.6, "conductivity_by_axis_within_one_100_nm_grain_W_per_m_K": {"a": 7.5, "b": 7.5, "c": 4.7}, "frequency_below_which_heat_is_carried_in_100_nm_grains_cm-1": {"50%": 92, "90%": 151}, "percent_of_heat_by_the_lowest_three_branches_in_100_nm_grains": 76, "lattice_thermal_diffusivity_mm2_per_s": 6.1, "isochoric_heat_capacity_MJ_per_m3_K": 1.56, "heat_carriers": {"median_free_path_nm": 35, "median_speed_km_per_s": 2.2, "median_lifetime_ps": 16, "percent_of_heat_capacity_that_carries_half_the_heat": 5.5}, "frequency_below_which_heat_is_carried_cm-1": {"50%": 84, "90%": 139}, "percent_of_heat_by_frequency_cm-1": {"0 to 40": 16, "40 to 60": 14, "60 to 80": 17, "80 to 100": 23, "100 to 120": 14, "120 to 140": 6, "140 to 160": 3, "160 to 180": 2, "over 180": 4}, "percent_of_heat_by_branch": {"1": 35, "2": 24, "3": 23, "4": 5, "5": 5, "6": 1, "7 to 12": 7}, "modes_that_carry_the_most_heat": [{"branch": 1, "at": "q = (1/19, 1/19, 0)", "equivalent_wavevectors": 6, "frequency_cm-1": 24, "speed_km_per_s": 2.8, "lifetime_ps": 190, "percent_of_heat": 1.5}, {"branch": 1, "at": "q = (0, 1/19, 1/3)", "equivalent_wavevectors": 6, "frequency_cm-1": 21, "speed_km_per_s": 2.9, "lifetime_ps": 140, "percent_of_heat": 1.5}, {"branch": 2, "at": "q = (1/19, 0, 1/3)", "equivalent_wavevectors": 6, "frequency_cm-1": 21, "speed_km_per_s": 2.9, "lifetime_ps": 120, "percent_of_heat": 1.3}, {"branch": 1, "at": "q = (1/19, 0, 1/3)", "equivalent_wavevectors": 6, "frequency_cm-1": 20, "speed_km_per_s": 2.7, "lifetime_ps": 120, "percent_of_heat": 1.2}, {"branch": 3, "at": "q = (1/19, 0, 0)", "equivalent_wavevectors": 6, "frequency_cm-1": 25, "speed_km_per_s": 5.2, "lifetime_ps": 32, "percent_of_heat": 1.1}, {"branch": 1, "at": "q = (1/19, 1/19, 2/3)", "equivalent_wavevectors": 12, "frequency_cm-1": 38, "speed_km_per_s": 2.5, "lifetime_ps": 91, "percent_of_heat": 1.1}, {"branch": 3, "at": "q = (0, 0, 1/3)", "equivalent_wavevectors": 2, "frequency_cm-1": 26, "speed_km_per_s": 4.8, "lifetime_ps": 77, "percent_of_heat": 1.0}, {"branch": 1, "at": "q = (2/19, 1/19, 1/3)", "equivalent_wavevectors": 12, "frequency_cm-1": 38, "speed_km_per_s": 2.5, "lifetime_ps": 69, "percent_of_heat": 0.8}], "heat_capacity_weighted_anharmonic_linewidth_percent_of_frequency": 0.6, "cubic_forces_at_classical_thermal_displacements_percent_of_harmonic": 17, "four_phonon_percent_of_heat_carrying_phonons_scattering": 10, "tunnelling_percent_of_conductivity": 1}, "structure": {"cell": {"a": 4.145, "c": 20.466}, "sites": [["Ca", "3a", 0, 0, 0], ["Y", "3a", 0, 0, 0.4921], ["As", "3a", 0, 0, 0.7506], ["Se", "3a", 0, 0, 0.2446]], "relaxed_in": "r²SCAN+rVV10", "starting_structure": "a calculated one from the Alexandria database"}, "ground_state": {"method": "r²SCAN+rVV10", "program": "dft", "energy_above_hull_meV_per_atom": 79, "magnetic_order": "none"}, "notes_on_the_results": {"notes": ["The conductivity would be 14% higher without four-phonon scattering, and unchanged in the relaxation-time approximation.", "Our own correction for the longest sound waves, which phono3py's mesh samples poorly, gives 4% of the conductivity.", "By the fitted force constants, the lowest optical mode at Γ is 124 cm⁻¹, moving the atoms mostly perpendicular to c, with 57% of its kinetic energy on Se and 34% on Y; and the lowest mode of the waves that double the cell, at q = (0, 0, 3/2), is 63 cm⁻¹, moving the atoms mostly perpendicular to c, with 53% of its kinetic energy on Y, 31% on As and 12% on Se. A mode can be low because its atoms are heavy, so these shares needn't show which atom is held most loosely.", "A separate calculation of its harmonic spectrum, by frozen waves, found no imaginary mode at its own wavevectors.", "The remaining notes are on the crystal's structure and ground state.", "At its size, the gap in r²SCAN+rVV10 is typically 20 to 40% too narrow, by our tests, and can be under half the real one."]}, "run_times": {"this_property": ["Drawing of randomly displaced supercells: 1 s on 4 vCPUs (AMD EPYC).", "r²SCAN+rVV10 single point, 62 runs: from 6 s (32 atoms, 2×2×2 k-mesh) to 34 s (32 atoms, 24 k-points) on 16 vCPUs, summing to 14 min.", "r²SCAN+rVV10 single point, 92 runs: from 10 s (16 atoms, 2×2×2 k-mesh) to 50 s (20 atoms, 18 k-points) on 4 vCPUs (Intel Xeon), summing to 38 min.", "r²SCAN DFPT permittivity and Born charges with their ground state (4 atoms, 196 k-points, further k-points of its own for the field's response): 60 s on 4 vCPUs (Intel Xeon).", "phono3py and FourPhonon, phonon Boltzmann transport with three-phonon scattering and randomly sampled four-phonon processes, after a fit of force constants to given forces (4 atoms, 3,249 three-phonon q-points): 2.1 min on 16 vCPUs (AMD EPYC).", "Together these used 6.9 vCPU-hours."]}}